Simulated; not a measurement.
{"formula": "TlYCdCl6", "space_group": "P-31c", "property": "refractive index and optical absorption", "method": {"name": "r²SCAN+rVV10 by independent particles, moved to HSE06's gap, without excitons, local fields, phonons or spin–orbit coupling", "program": "dft", "known_error": "In our tests on 54 crystals with direct gaps over 1.2 eV, it missed the refractive index measured below the gap by 3% on average, while Abbe numbers were about a quarter too high, and absorption near the edge was often only half the measured."}, "notes": ["If p, d or f levels of Tl form a band edge, spin–orbit coupling mixes them, which can brighten a weak or forbidden transition, though not one that parity forbids, and can shrink the spread between polarisations.", "The onsets rest on HSE06's gap, which is too narrow in such halides, and leave out excitons, which lower a real edge and so take back part of that error. In our tests on five, that gap lay from 1.5 eV under the measured edge of absorption to 0.3 above it.", "In our tests on five halides of Tl or Pb, HSE06's gap with the coupling was 0.4 to 1.0 eV narrower than the measured one.", "The remaining notes are on the crystal's structure and ground state.", "The gap of a halide in r²SCAN+rVV10 is typically 25 to 35% too narrow, by our tests."], "caution": "Some of these results are doubtful; see the notes after them.", "structure": {"cell": {"a": 6.872, "c": 13.321}, "sites": [["Tl", "2b", 0, 0, 0], ["Y", "2c", "1/3", "2/3", 0.25], ["Cd", "2d", "2/3", "1/3", 0.25], ["Cl", "12i", -0.0012, 0.3755, 0.1361]], "relaxed_in": "r²SCAN+rVV10", "starting_structure": "a calculated one from the Alexandria database"}, "values": {"refractive_index_at_long_wavelengths": 1.8, "electronic_permittivity": 3.25, "refractive_index_at_589_nm": 1.84, "refractive_index_at_589_nm_by_polarisation": {"across c": 1.84, "along c": 1.83}, "birefringence_at_long_wavelengths": 0.007, "birefringence_at_589_nm": 0.008, "abbe_number": 30, "onset_of_direct_absorption_at_1_per_μm_eV": 5.03, "onset_above_band_gap_eV": 0.37, "onset_of_direct_absorption_at_10_per_μm_eV": 5.64, "direct_absorption_at_589_nm_per_μm": 0, "efficiency_of_an_ideal_solar_cell_0.5_μm_thick_by_direct_absorption_percent": 0.0}, "ground_state": {"method": "r²SCAN+rVV10", "program": "dft", "energy_above_hull_meV_per_atom": 38, "magnetic_order": "none"}, "notes_on_the_results": {"notes": ["Every transition is moved up by 0.67 eV, which makes the least direct gap 4.67 eV, as in HSE06. That is also its band gap.", "The transition across r²SCAN+rVV10's least direct gap, at Γ, is weak: its Kane energy 2|p|²/m is 0.58 eV, as a mean over polarisations (0.00 across c and 1.7 along c). The first transition at that point whose mean Kane energy is 1 eV or more lies 1.20 eV higher.", "Direct absorption that is under 1 per μm, but can still matter in a thick piece, begins at the least direct gap of 4.67 eV.", "Some polarisation reaches 1 per μm at 4.71 eV, and at 5.09 eV all of them do, a spread of 0.38 eV. By axis, it is first reached at 5.09 eV across c and 4.71 eV along c.", "Up to 12 eV, the mean ε₂, smoothed by 0.1 eV, has peaks of 5.3 at 6.8 eV, 3.9 at 7.8 eV and 4.2 at 9.5 eV.", "Spin–orbit coupling, which is left out, narrows the least direct gap by 0.06 eV, and may move the onsets by as much."]}, "run_times": {"this_property": ["HSE06 single point with band energies (18 atoms, 12 k-points, bands at 4 k-points): 45 s on 16 vCPUs (Intel Xeon).", "r²SCAN+rVV10 single point with independent-particle optics (18 atoms, 48 k-points, 192 bands, k·p interpolation between the k-points): 3.3 min on 4 vCPUs (Intel Xeon).", "r²SCAN+rVV10 single point with independent-particle optics (18 atoms, 48 k-points, 1 k-point for the optics, 56 empty bands): 69 s on 4 vCPUs (Intel Xeon).", "Together these used 30 vCPU-minutes."]}}